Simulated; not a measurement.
{"material": "amorphous B₀.₈Sc₀.₂O₁.₅ on Ge", "family": "amorphous insulators on silicon, germanium and other cubic channels", "design": {"channel": "Ge", "host": "B", "guest": "Sc", "share": 0.2, "nitrogen": 0}, "what": "one cell of amorphous B₀.₈Sc₀.₂O₁.₅", "formula": "Sc10B40O75", "method": "Quenched from the melt with the learned potential PET-MAD, which also gave the vibrations, and relaxed with its cell in r²SCAN (our DFT code). The gap with vibrations is from one snapshot, so its difference from the gap at rest is noisy. A gap is at Γ. It passes over one filled level for every 20 anions, and up to as many empty ones that are spread over fewer than ten atoms. The optical permittivity is from r²SCAN in VASP.", "check_against_measurements": {"summary": "This method failed its check, against internal photoemission from one group on 12 channels and photoemission from seven groups on silicon. Between channels, a change in the insulator's conduction edge over the channel's valence edge was 0.68 eV off (root mean square), where 0.5 was allowed and predicting no change gives 0.70. A change of insulator was 0.69 eV off for electrons, against 0.64, and 0.87 for holes, against 0.92. Without silica, both were about twice as far off as predicting no change. Against internal photoemission, the conduction edges of insulators other than silica lay 0.5 eV too low on silicon, on average, and 0.5 eV too high on germanium. Barriers for holes were 0.7 eV too high on average, and Al₂O₃'s and HfO₂'s on silicon 0.9 to 2.3 eV too high. Nine of the alloy channels weren't compared, SiGe among them. The channel's gap, which the barrier for electrons subtracts, is unchecked, as are the density, the permittivity and the bonds.", "properties": {}}, "caveats": ["By our own rule, a cell is partly crystallised if its cations' strongest Bragg peak is over half a perfect crystal's. Glassy ones have 0.15 to 0.4 of it, and some lie between.", "The hybrid's gaps of these glasses can miss those of real films by about 2 eV either way. Silica's is 9.9 eV against a measured 8.9 (Afanas'ev and Stesmans, 2000)."], "quench_ps": 14.4, "partly_crystallised": false, "density_g_cm3": 2.095, "optical_permittivity_zz": 2.406, "gap_ev": {"r2scan": 4.986, "hse06": 6.396, "dielectric_dependent_pbe0": 8.945, "dielectric_dependent_pbe0_with_vibrations": 8.34}, "cations": {"B": {"anions_around": 3.025, "median_bond_angstrom": 1.374}, "Sc": {"anions_around": 5.9, "median_bond_angstrom": 2.136}}, "largest_force_left_ev_angstrom": 0.042, "structure_from_learned_potential": {"lattice_angstrom": [[11.858, 0.0, 0.0], [0.0, 11.858, 0.0], [0.0, 0.0, 11.858]], "sites_fractional": [["O", 0.5441, 0.2175, 0.2289], ["O", 0.5869, 0.5156, 0.2491], ["O", 0.8715, 0.8365, 0.5406], ["O", 0.4107, 0.0971, 0.1506], ["B", 0.1307, 0.0435, 0.4709], ["O", 0.0306, 0.3625, 0.3187], ["B", 0.3512, 0.7153, 0.2291], ["O", 0.1181, 0.1347, 0.5498], ["B", 0.7206, 0.7137, 0.2973], ["O", 0.3102, 0.0263, 0.7057], ["O", 0.7095, 0.541, 0.0871], ["O", 0.7886, 0.681, 0.2142], ["B", 0.4208, 0.5533, 0.6072], ["O", 0.7097, 0.0252, 0.8811], ["B", 0.658, 0.123, 0.9102], ["O", 0.8672, 0.4648, 0.8804], ["B", 0.3575, 0.3657, 0.6405], ["B", 0.6502, 0.7802, 0.7505], ["B", 0.1766, 0.815, 0.0062], ["B", 0.2814, 0.0685, 0.8125], ["Sc", 0.8441, 0.6638, 0.5827], ["Sc", 0.1927, 0.2943, 0.8289], ["B", 0.0361, 0.1635, 0.6286], ["B", 0.8347, 0.8426, 0.4289], ["O", 0.5409, 0.3911, 0.9155], ["B", 0.3458, 0.7028, 0.4817], ["Sc", 0.9909, 0.4644, 0.0109], ["O", 0.8887, 0.2508, 0.23], ["B", 0.542, 0.6227, 0.2544], ["O", 0.5474, 0.7267, 0.7262], ["O", 0.2439, 0.6714, 0.2552], ["B", 0.9327, 0.0144, 0.4061], ["O", 0.2889, 0.3268, 0.2448], ["O", 0.9544, 0.0911, 0.6542], ["Sc", 0.3093, 0.138, 0.5682], ["O", 0.1587, 0.5088, 0.3419], ["B", 0.779, 0.8877, 0.6174], ["B", 0.7292, 0.4468, 0.6152], ["O", 0.0472, 0.2702, 0.6796], ["O", 0.5231, 0.5156, 0.5772], ["O", 0.6048, 0.7105, 0.2952], ["O", 0.2019, 0.626, 0.7806], ["B", 0.1681, 0.6393, 0.8914], ["B", 0.9148, 0.9879, 0.9454], ["O", 0.7503, 0.4576, 0.728], ["O", 0.8638, 0.9298, 0.3621], ["O", 0.8419, 0.8947, 0.9403], ["O", 0.323, 0.247, 0.4361], ["O", 0.241, 0.0193, 0.2231], ["O", 0.2807, 0.2887, 0.6682], ["O", 0.1203, 0.602, 0.603], ["B", 0.1506, 0.5581, 0.7053], ["Sc", 0.2352, 0.3251, 0.0743], ["O", 0.0449, 0.9864, 0.4215], ["O", 0.4556, 0.0504, 0.576], ["O", 0.8311, 0.9442, 0.7102], ["O", 0.6517, 0.3644, 0.5881], ["O", 0.7689, 0.7527, 0.3975], ["O", 0.4426, 0.316, 0.0793], ["Sc", 0.3452, 0.9339, 0.3299], ["O", 0.8063, 0.4303, 0.2596], ["B", 0.2336, 0.5961, 0.3402], ["B", 0.5461, 0.3998, 0.5875], ["Sc", 0.7178, 0.3781, 0.953], ["O", 0.6967, 0.9413, 0.5528], ["B", 0.0431, 0.5466, 0.5377], ["O", 0.6305, 0.3643, 0.1258], ["O", 0.8459, 0.2972, 0.4801], ["B", 0.7434, 0.9159, 0.8848], ["O", 0.1211, 0.4446, 0.7284], ["O", 0.7, 0.1637, 0.447], ["O", 0.6713, 0.8286, 0.8504], ["O", 0.3552, 0.803, 0.4401], ["O", 0.4323, 0.6311, 0.2268], ["O", 0.907, 0.59, 0.0855], ["O", 0.1089, 0.3319, 0.9631], ["Sc", 0.8802, 0.436, 0.411], ["O", 0.2406, 0.0196, 0.4551], ["B", 0.9099, 0.0222, 0.7375], ["B", 0.8463, 0.5091, 0.7779], ["B", 0.4471, 0.354, 0.9625], ["B", 0.8441, 0.3502, 0.1849], ["O", 0.2177, 0.7391, 0.9408], ["O", 0.3392, 0.4829, 0.6454], ["O", 0.3693, 0.8231, 0.2089], ["B", 0.106, 0.4381, 0.2651], ["B", 0.296, 0.0889, 0.1501], ["O", 0.9669, 0.5959, 0.4711], ["B", 0.4713, 0.0562, 0.8662], ["O", 0.4897, 0.0461, 0.3288], ["O", 0.8978, 0.1181, 0.429], ["B", 0.6501, 0.4747, 0.1631], ["O", 0.1391, 0.8935, 0.0625], ["O", 0.5427, 0.1171, 0.9319], ["O", 0.8514, 0.3632, 0.0716], ["B", 0.4284, 0.9835, 0.6785], ["B", 0.4607, 0.7647, 0.6632], ["O", 0.117, 0.4368, 0.1528], ["B", 0.8089, 0.1932, 0.4511], ["O", 0.1005, 0.5746, 0.9466], ["O", 0.73, 0.7752, 0.6652], ["Sc", 0.0882, 0.0562, 0.1304], ["O", 0.4009, 0.6736, 0.5943], ["O", 0.9495, 0.0358, 0.8438], ["Sc", 0.5978, 0.0451, 0.4789], ["O", 0.0307, 0.4283, 0.5507], ["B", 0.806, 0.6039, 0.1268], ["O", 0.5046, 0.0069, 0.768], ["O", 0.4597, 0.3264, 0.6033], ["O", 0.7139, 0.2204, 0.9193], ["B", 0.3031, 0.2861, 0.3403], ["O", 0.4174, 0.8646, 0.6498], ["O", 0.3587, 0.0558, 0.8974], ["B", 0.0656, 0.379, 0.6479], ["B", 0.5352, 0.2974, 0.1457], ["O", 0.9551, 0.0297, 0.0417], ["O", 0.902, 0.5905, 0.72], ["O", 0.7723, 0.5152, 0.5339], ["B", 0.9974, 0.2557, 0.2662], ["O", 0.2979, 0.6068, 0.4393], ["O", 0.3347, 0.3483, 0.9228], ["O", 0.1879, 0.1297, 0.8225], ["O", 0.2283, 0.1519, 0.0796], ["O", 0.0696, 0.1723, 0.2526], ["B", 0.4831, 0.1183, 0.238]]}, "structure_after_r2scan": {"lattice_angstrom": [[12.002, 0.007, -0.408], [0.007, 11.385, -0.424], [-0.408, -0.424, 12.107]], "sites_fractional": [["O", 0.5387, 0.201, 0.2171], ["O", 0.6085, 0.4682, 0.2643], ["O", 0.8756, 0.8465, 0.5561], ["O", 0.399, 0.0682, 0.1472], ["B", 0.1476, 0.0557, 0.4576], ["O", 0.0044, 0.3801, 0.3079], ["B", 0.3761, 0.6814, 0.2346], ["O", 0.1337, 0.1436, 0.545], ["B", 0.7352, 0.6764, 0.3217], ["O", 0.3362, 0.0621, 0.6883], ["O", 0.715, 0.5106, 0.1092], ["O", 0.8107, 0.6014, 0.2737], ["B", 0.4184, 0.5757, 0.6125], ["O", 0.754, 0.0333, 0.9349], ["B", 0.6726, 0.1165, 0.9209], ["O", 0.834, 0.4632, 0.8777], ["B", 0.3548, 0.3927, 0.6573], ["B", 0.6625, 0.7982, 0.7515], ["B", 0.0688, 0.8111, 0.0731], ["B", 0.3024, 0.0872, 0.7957], ["Sc", 0.8454, 0.666, 0.5948], ["Sc", 0.1838, 0.3072, 0.8275], ["B", 0.0523, 0.1647, 0.6194], ["B", 0.8427, 0.8413, 0.4441], ["O", 0.5188, 0.3944, 0.9211], ["B", 0.3396, 0.7171, 0.4838], ["Sc", 0.9748, 0.4412, 0.004], ["O", 0.9165, 0.2167, 0.2019], ["B", 0.5614, 0.5776, 0.2612], ["O", 0.5561, 0.7498, 0.7238], ["O", 0.2663, 0.6449, 0.2497], ["B", 0.9486, 0.012, 0.4052], ["O", 0.3022, 0.3517, 0.2397], ["O", 0.9765, 0.0832, 0.6362], ["Sc", 0.326, 0.171, 0.5561], ["O", 0.1399, 0.5259, 0.337], ["B", 0.7773, 0.9043, 0.6162], ["B", 0.7184, 0.4397, 0.5889], ["O", 0.0529, 0.2767, 0.6759], ["O", 0.5106, 0.5283, 0.5707], ["O", 0.6245, 0.6776, 0.2933], ["O", 0.139, 0.6694, 0.8107], ["B", 0.1032, 0.6612, 0.9162], ["B", 0.9523, 0.9978, 0.9172], ["O", 0.7464, 0.4336, 0.6994], ["O", 0.8756, 0.9196, 0.3753], ["O", 0.8867, 0.8931, 0.9022], ["O", 0.3334, 0.283, 0.4306], ["O", 0.233, 0.9846, 0.1993], ["O", 0.2749, 0.3166, 0.6731], ["O", 0.0928, 0.6246, 0.6217], ["B", 0.1147, 0.5877, 0.7265], ["Sc", 0.2274, 0.3211, 0.0757], ["O", 0.0615, 0.9872, 0.4096], ["O", 0.476, 0.0874, 0.5694], ["O", 0.8201, 0.9867, 0.7014], ["O", 0.6297, 0.3653, 0.5495], ["O", 0.7761, 0.7455, 0.4123], ["O", 0.4344, 0.2933, 0.0671], ["Sc", 0.3472, 0.9253, 0.3172], ["O", 0.7814, 0.3652, 0.2349], ["B", 0.2321, 0.5955, 0.3387], ["B", 0.5318, 0.4085, 0.5782], ["Sc", 0.693, 0.3781, 0.9509], ["O", 0.6928, 0.9399, 0.5418], ["B", 0.0407, 0.5476, 0.5412], ["O", 0.6265, 0.3282, 0.1062], ["O", 0.8442, 0.3084, 0.4628], ["B", 0.7765, 0.9224, 0.894], ["O", 0.1081, 0.4656, 0.7385], ["O", 0.7176, 0.1491, 0.4218], ["O", 0.6901, 0.8461, 0.854], ["O", 0.3455, 0.8162, 0.4398], ["O", 0.4505, 0.588, 0.2361], ["O", 0.9098, 0.5645, 0.1135], ["O", 0.0998, 0.323, 0.9584], ["Sc", 0.855, 0.4488, 0.3904], ["O", 0.2553, 0.0434, 0.435], ["B", 0.9196, 0.0421, 0.7221], ["B", 0.8265, 0.4962, 0.7716], ["B", 0.4304, 0.3551, 0.9667], ["B", 0.8453, 0.3008, 0.1576], ["O", 0.1089, 0.77, 0.9825], ["O", 0.3439, 0.5152, 0.665], ["O", 0.3987, 0.7927, 0.221], ["B", 0.0864, 0.4477, 0.2602], ["B", 0.2852, 0.0668, 0.1426], ["O", 0.9553, 0.5857, 0.4766], ["B", 0.4901, 0.0653, 0.8648], ["O", 0.4874, 0.0412, 0.3244], ["O", 0.9167, 0.1247, 0.4186], ["B", 0.6784, 0.4202, 0.1825], ["O", 0.0399, 0.8637, 0.1598], ["O", 0.5656, 0.0904, 0.9516], ["O", 0.8458, 0.3259, 0.0523], ["B", 0.453, 0.0217, 0.6656], ["B", 0.4745, 0.7919, 0.6555], ["O", 0.1034, 0.423, 0.1534], ["B", 0.8206, 0.1929, 0.4344], ["O", 0.0678, 0.5655, 0.9536], ["O", 0.7368, 0.7902, 0.6693], ["Sc", 0.0766, 0.0546, 0.1586], ["O", 0.4008, 0.6982, 0.5947], ["O", 0.9691, 0.0591, 0.8255], ["Sc", 0.6032, 0.0533, 0.4687], ["O", 0.0587, 0.4267, 0.5451], ["B", 0.8142, 0.5612, 0.1569], ["O", 0.5273, 0.0449, 0.7613], ["O", 0.452, 0.3421, 0.6199], ["O", 0.6965, 0.2211, 0.8864], ["B", 0.3149, 0.3158, 0.3344], ["O", 0.4446, 0.8967, 0.6318], ["O", 0.3779, 0.0668, 0.8828], ["B", 0.0757, 0.3882, 0.6471], ["B", 0.5305, 0.2714, 0.1291], ["O", 0.0027, 0.0334, 0.0146], ["O", 0.885, 0.5826, 0.7278], ["O", 0.7578, 0.5216, 0.5236], ["B", 0.0076, 0.258, 0.2693], ["O", 0.2877, 0.6144, 0.4445], ["O", 0.3168, 0.3643, 0.9334], ["O", 0.2044, 0.1386, 0.809], ["O", 0.2159, 0.1445, 0.0931], ["O", 0.0949, 0.189, 0.2831], ["B", 0.4772, 0.1031, 0.2307]]}, "run_times": ["r²SCAN and HSE06 on the channel's crystal in our DFT code (8 atoms): 44 s on 16 vCPUs (Intel Xeon).", "melt, quench and vibrations of the glass with PET-MAD, 6 runs (125 atoms): 2,431 to 2,560 s each on 4 vCPUs (AMD EPYC).", "r²SCAN relaxation of the glass in our DFT code, 6 runs (125 atoms): 290 to 943 s each on 16 vCPUs (AMD EPYC).", "levels of the glass in our DFT code, once with HSE06 and twice with dielectric-dependent PBE0, 6 runs (125 atoms): 259 to 428 s each on 16 vCPUs (AMD EPYC, Intel Xeon).", "melt and quench of the insulator on the channel with PET-MAD, 10 runs (254 atoms): 659 to 2,481 s each on 16 vCPUs (AMD EPYC, Intel Xeon).", "r²SCAN relaxation of the stack in our DFT code, 10 runs (254 atoms): 330 to 753 s each on 16 vCPUs (AMD EPYC, Intel Xeon)."]}